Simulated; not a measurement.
{"formula": "AgAl3As2Te2", "space_group": "P-4m2", "property": "point defect", "of": {"defect": "interstitial H"}, "method": {"name": "r²SCAN+rVV10 supercell at one k-point, searched from several starting structures in PBEsol, corrected for its size, and set against HSE06's band edges", "program": "VASP 6.6.1, with our DFT code for the band edges and the permittivity, and pydefect 0.10.1 for the correction", "known_error": "Hydrogen's levels were 0.07 eV from measured ones on average in eight semiconductors; formation energies were 0.5 eV off for Schottky and Frenkel pairs, nearly all in halides, and a like calculation of neutral oxygen vacancies was 0.8 eV off."}, "notes": ["Charges from +1 to −1 were calculated, in a supercell of 64 atoms whose images lie 11.7 Å apart. There, at one mean-value k-point, away from Γ, VASP relaxed twelve defect structures with PBEsol, and then, with r²SCAN+rVV10, the best at each charge that the defect held. A relaxation stops, often at its first step in the second functional, once it is predicted to gain under 4 meV more in the first or 8 meV in the second, and that gain is counted. One that runs out of steps may have up to 50 meV left. The size correction (after Kumagai and Oba) uses a static permittivity of 9.8.", "H₂ is taken as no richer than at 1000 K and 1 bar, and all else is at 0 K.", "Only its likeliest places were calculated, so a lower one may have been missed. Only the nearest neighbours are listed, so longer bonds may be left out.", "The remaining notes are on the crystal's structure and ground state.", "r²SCAN+rVV10 puts Cu's and Ag's filled d levels too high, so such a compound's gap is typically 0.6 to 1.1 eV too narrow, and can close."], "structure": {"cell": {"a": 4.123, "c": 12.369}, "sites": [["Ag", "1a", 0, 0, 0], ["Al", "1d", 0, 0, 0.5], ["Al", "2f", 0.5, 0.5, 0.2775], ["As", "2g", 0, 0.5, 0.3886], ["Te", "2g", 0, 0.5, 0.8522]], "relaxed_in": "r²SCAN+rVV10", "starting_structure": "a calculated one, made by putting other elements into a structure from the Materials Project or the Crystallography Open Database and relaxing it with the learned potential PET-OMat"}, "values": {"host_band_gap_eV": 1.53, "stable_charges": [1, -1], "transition_levels": [{"charges": "+1/-1", "above_valence_band_eV": 0.31, "below_conduction_band_eV": 1.22}], "formation_energy_with_fermi_level_at_valence_band_top_eV": {"+1": 1.35, "0": 1.77, "-1": 1.97}, "formation_energy_with_fermi_level_in_mid_gap_eV": 1.2, "growth_for_these_energies": {"favours_the_defect": "most", "chemical_potentials_from_elements_at_0_K_eV": {"H": -0.71}, "in_equilibrium_with": ["H₂ gas at 1000 K and 1 bar"]}}, "ground_state": {"method": "r²SCAN+rVV10", "program": "our DFT code", "energy_above_hull_meV_per_atom": 32, "magnetic_order": "none"}, "notes_on_the_results": {"notes": ["Aligned by the mean electrostatic potential, HSE06's valence-band top lies 0.30 eV below r²SCAN+rVV10's, and its conduction-band bottom 0.13 eV above r²SCAN+rVV10's, whose gap is 1.10 eV with the supercell's settings. These values leave out spin–orbit coupling, which narrows the ground state's gap by 0.03 eV. Unless it is said below, a deep level stays put while those edges move, so its depth changes by that edge's shift.", "The level (+1/−1) takes more than one electron at once (negative U), and there the charge 0 lies 0.11 eV higher.", "At a charge of +1, it has 1 Te at 1.75 Å and 1 Ag at 2.09 Å, and one Ag atom has moved 0.7 Å away from it. At a charge of −1, it has 2 Al at 1.81 to 1.84 Å.", "At a charge of +1 the defect can capture an electron from the conduction-band bottom, which frees 1.11 eV. Its luminescence isn't settled, since with the atoms held the charge of 0 didn't stay on the defect, so these numbers are only for information. The atoms then rearrange, by 11.0 amu^½ Å in mass-weighted distance, and give 1.41 eV to phonons, which is more than that, so it gives off no light. Of that relaxation, 0.02 eV is the correction for the cell's size, mostly for the ions' polarisation beyond it. The motion and its forces are only those within the cell. An atom moves by 1.5 Å or more, so that distance is too long if a like site lies nearer. By the forces that set off that motion, the phonons' mean energy is 12 meV, and so the Huang–Rhys factor is 120. The two states' parabolas cross 0.02 eV up, which is the classical barrier to capture without light. Any error in HSE06's gap passes into these energies. This capture is at the level (+1/0), 0.42 eV above the valence-band top and 1.11 eV below the conduction-band bottom. That isn't among the levels above, since the state at a charge of 0 misses being stable by 0.11 eV where it comes nearest. In that state, with one unpaired electron and 57% of the atoms' spin on four Te, it has 2 Al at 1.78 to 1.81 Å."]}, "run_times": {"this_property": ["Our DFT code, r²SCAN single point, 2 runs (8 atoms): 10 s (50 k-points) and 10 s (243 k-points) on 4 vCPUs.", "Our DFT code, r²SCAN single point with band energies, 2 runs (8 atoms, 50 k-points): 9 s (bands at 10 k-points) and 12 s (bands at 42 k-points) on 4 vCPUs (AMD EPYC).", "Our DFT code, HSE06 single point with band energies (8 atoms, 147 k-points, bands at 3 k-points): 1.8 min on 16 vCPUs (AMD EPYC).", "Our DFT code, r²SCAN single point with band energies (8 atoms, 147 k-points, bands at 4 k-points): 8 s on 4 vCPUs (AMD EPYC).", "Our DFT code, r²SCAN DFPT Γ-point phonons, permittivity and Born charges with their ground state (8 atoms, 128 k-points, 432-point k-mesh for the density and further k-points of its own for the field's response): 54 s on 16 vCPUs (AMD EPYC).", "pydefect, finite-size charge corrections, 17 runs: 2 to 3 s each on 4 vCPUs (AMD EPYC), summing to 41 s.", "Its runs, timed or not, include those on the perfect crystal, and any on an element, but not those behind its hull of competing phases."]}}